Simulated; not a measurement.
{"what": "The passage of one Nb atom through monolayer 1H-WSe₂ with one Se vacancy in the upper face.", "series": ["Metals through monolayer 1H-WSe₂ with one Se vacancy in the upper face (the metal changes)", "Nb through openings in monolayer 1H-WSe₂ (the opening changes)", "Nb through sheets with one chalcogen vacancy in the upper face (the sheet changes)"], "method": "Plane-wave PAW DFT in our DFT code, with a smooth cutoff about 450 eV, Gaussian smearing of 0.01 eV, a dipole correction and a search for lower electronic states at each minimum and top. Structures, and every value that names no other method, are from r²SCAN+rVV10 on Γ alone, at its own lattice constant. The values of HSE06+rVV10, rev-vdW-DF2, RPBE are single points at those structures, and not their own minima or saddles. HSE06's rVV10 has our DFT code's own fitted damping. RPBE has no dispersion. Each value under energies includes the change that r²SCAN+rVV10 gave on a Γ-centred 3×3 k-mesh. The periodic cell is neutral, with one guest, and the sheet free-standing, with no substrate, metal film or field. Energies are static, with no zero-point or thermal terms, and with collinear spin and no spin–orbit coupling.", "search": "The learned potential PET-MAD-S 1.6 proposed the structures: it dropped the atom on up to ten spots of each face (or of one, where they're alike) and put it at 16 random places in the sheet, all within 2.5 Å of the defect's middle, and relaxed 14 ways through, of which 2 had their minima relaxed in DFT. The minima and tops given here were then relaxed in r²SCAN+rVV10, with every atom free and the cell fixed, the tops by a climbing elastic band. The atom was also dropped into the widest channel, and straight over the potential's best landing, in r²SCAN+rVV10 itself. The path is the lowest over all those hops, which may be joined through copies by symmetry. Hops that looked far lower than the highest weren't climbed. No path was tried on which the atom stays behind in place of one of the sheet's, so a lower route may exist. The landings and the path were chosen on the coarser k-mesh. In choosing the deepest minimum, one more within 0.15 eV of the lowest was also compared on the finer one.", "lab_check": "The barriers are unchecked, as we found no measured one for a metal's passage through a known opening. Against related measurements, mostly on supported sheets or bulk crystals, r²SCAN+rVV10 missed two of our marks. Taking a top under the free atom's energy plus 0.3 eV as passable, it gave 4 of 5 reported outcomes (3 of them inferred with DFT's help), but not the only one that was blocked, Au at bilayer silica. For K on graphene it gave a binding 46% (0.46 eV) stronger, and a height just over 7% lower, than those on graphite, against marks of 25% and 7%. It met our marks on 6 bond lengths in graphene's holes (1.2% off on average; 4 are EXAFS fits of N-doped carbon powders) and on adatoms' sites and magnetism (5 of 6 right, but not Co's site).", "known_errors": "The search can miss a lower path or minimum. A second one, with other random starts and twice the effort, moved 5 of 58 random cases' barriers by over 0.1 eV: one down by 0.4 eV (53%), and four up by 8 to 14%. Another learned potential led DFT to a barrier over 0.1 eV lower in 2 of 27 (by 4 to 5%), and to such a deeper minimum in 1 of 28 (by 7% of its binding). Cells about twice as large moved 10 barriers by 0.05 eV on average (1.5% of their mean, but 45% of the smallest), and their binding energies by up to 7%, though the cases that depend most on the k-mesh weren't among them. In 4 cases VASP, on the same structures, differed by up to 0.02 eV in the barrier (at most 8%) and up to 0.13 eV in the binding energy (29% of that one).", "definitions": "A minimum counts if the guest has pulled none of the sheet's atoms from its place and lies within 3.3 Å of the defect's axis, or else only where no other was found. A landing is the lowest such one that an atom dropped from that side relaxed into, which can lie within the sheet, or at which the proposed paths stopped at over 2.2 Å from the middle on that side, if the way from there has the same top. A barrier is the path's top over that landing, so it leaves out the energy to get away again afterwards. The binding energy is the free atom's and the empty sheet's, less that of the deepest minimum that counts, which needn't lie on the path. A height is over the sheet's middle plane, as that lies about the atom. The solid metal is bcc Nb.", "doubts": ["Some of these results are doubtful; see the notes after them."], "empty_sheet": {"cell": "W27Se53", "unstrained_lattice_constant_A": 3.299, "faces_are_alike": false, "widest_straight_channel_radius_to_the_nuclei_A": 1.81, "cell_moment_muB": {"r²SCAN+rVV10": 0.0, "HSE06+rVV10": 0.0, "rev-vdW-DF2": 0.0, "RPBE": 0.0}, "highest_filled_and_lowest_empty_level_from_the_upper_vacuum_eV": {"r²SCAN+rVV10": [-5.37, -4.03], "HSE06+rVV10": [-5.6, -3.85]}, "about": "This is the lowest form that was found from starts near the plain cut. One whose atoms have hopped to other sites could be lower.", "largest_move_as_the_opening_relaxed_A": 0.21}, "free_atom_moment_muB": {"r²SCAN+rVV10": 5.0, "HSE06+rVV10": 5.0, "rev-vdW-DF2": 5.0, "RPBE": 5.0}, "outcome": "On the way from below the atom meets a trap, out of which it has to climb about 2.0 eV in r²SCAN+rVV10, more than the barrier from that side. In r²SCAN+rVV10 the cell's moment is 1 μB at the upper landing and 3 at the top, so the barrier assumes that the spin changes freely on the way.", "energies": {"barrier_from_above_eV": {"r²SCAN+rVV10": 4.03, "HSE06+rVV10": 4.11, "rev-vdW-DF2": 3.95, "RPBE": 3.76}, "barrier_from_below_eV": {"r²SCAN+rVV10": 1.44, "HSE06+rVV10": 1.4, "rev-vdW-DF2": 1.58, "RPBE": 1.4}, "binding_energy_eV": {"r²SCAN+rVV10": 5.35, "HSE06+rVV10": 5.57, "rev-vdW-DF2": 5.71, "RPBE": 4.66}, "top_over_the_free_atom_eV": {"r²SCAN+rVV10": -1.32, "HSE06+rVV10": -1.46, "rev-vdW-DF2": -1.76, "RPBE": -0.89}, "deepest_minimum_over_the_solid_metal_eV": {"r²SCAN+rVV10": 1.41}, "top_over_the_solid_metal_eV": {"r²SCAN+rVV10": 5.44}, "deepest_minimum_over_an_adatom_on_the_perfect_sheet_eV": {"r²SCAN+rVV10": -3.65, "HSE06+rVV10": -3.8, "rev-vdW-DF2": -3.73, "RPBE": -3.43}, "top_over_an_adatom_on_the_perfect_sheet_eV": {"r²SCAN+rVV10": 0.38, "HSE06+rVV10": 0.31, "rev-vdW-DF2": 0.22, "RPBE": 0.33}}, "agreement": {"barrier_from_above": "The 4 functionals span 0.35 eV (9% of r²SCAN+rVV10's value), and agree on the sign.", "binding_energy": "The 4 functionals span 1.05 eV (20% of r²SCAN+rVV10's value), and agree on the sign.", "top_over_the_free_atom": "The 4 functionals span 0.87 eV (66% of r²SCAN+rVV10's value), and agree on the sign."}, "rates": {"about": "log₁₀ of the passages a second of an atom at the upper landing, by Arrhenius's law with an assumed, and not calculated, attempt frequency of 10¹³ per second. It leaves out getting away on the far side, and the atom's leaving by easier ways.", "at_100_C": {"r²SCAN+rVV10": -41.4, "HSE06+rVV10": -42.5, "rev-vdW-DF2": -40.3, "RPBE": -37.8, "spread_in_decades": 4.7}, "at_400_C": {"r²SCAN+rVV10": -17.2, "HSE06+rVV10": -17.8, "rev-vdW-DF2": -16.6, "RPBE": -15.2, "spread_in_decades": 2.6}}, "landing_from_above": {"height_A": 1.98, "nearest_neighbours_A": {"W": [2.63, 2.63, 2.77], "Se": [2.98, 2.98]}, "guest_hirshfeld_moment_muB": 0.83, "guest_bader_charge_e": 0.82, "largest_move_of_a_sheet_atom_A": 0.09, "cell_moment_muB": {"r²SCAN+rVV10": 1.0, "HSE06+rVV10": 1.0, "rev-vdW-DF2": 1.0, "RPBE": 1.0}, "highest_filled_and_lowest_empty_level_from_the_upper_vacuum_eV": {"r²SCAN+rVV10": [-4.31, -3.59], "HSE06+rVV10": [-4.71, -3.4]}}, "landing_from_below": {"height_A": -1.6, "nearest_neighbours_A": {"W": [2.37, 3.25, 3.25], "Se": [2.4, 2.4, 2.57]}, "guest_hirshfeld_moment_muB": 0.49, "guest_bader_charge_e": 1.17, "sheet_bonds_opened": ["Se–W from 2.52 to 3.85 Å", "Se–W from 2.52 to 3.85 Å"], "largest_move_of_a_sheet_atom_A": 0.85, "cell_moment_muB": {"r²SCAN+rVV10": 1.0, "HSE06+rVV10": 1.0, "rev-vdW-DF2": 1.0, "RPBE": 1.0}, "highest_filled_and_lowest_empty_level_from_the_upper_vacuum_eV": {"r²SCAN+rVV10": [-4.6, -4.2], "HSE06+rVV10": [-4.88, -4.06]}}, "top_of_the_path": {"height_A": -2.68, "nearest_neighbours_A": {"Se": [2.38, 2.48, 2.57], "W": [2.78]}, "guest_hirshfeld_moment_muB": 1.82, "guest_bader_charge_e": 1.03, "sheet_bonds_opened": ["Se–W from 2.53 to 3.48 Å"], "largest_move_of_a_sheet_atom_A": 0.88, "cell_moment_muB": {"r²SCAN+rVV10": 3.0, "HSE06+rVV10": 3.0, "rev-vdW-DF2": 3.0, "RPBE": 3.0}, "about_the_moments": "On the finer k-mesh r²SCAN+rVV10 gives the cell 1.0 μB, so these moments, and the splitting of any levels, come partly from the coarser one.", "highest_filled_and_lowest_empty_level_from_the_upper_vacuum_eV": {"r²SCAN+rVV10": [-4.59, -4.16], "HSE06+rVV10": [-4.89, -3.98]}, "energy_of_bending_the_sheet_alone_eV": 2.62}, "path": {"about": "From above to below, in r²SCAN+rVV10, without the finer mesh. Energies count from the landing from above, and the images' include the smearing's entropy.", "steps": [{"minimum_eV": 0.0, "height_A": 1.98, "nearest_neighbours_A": {"W": [2.63, 2.63, 2.77], "Se": [2.98, 2.98]}}, {"hop": "climbed", "top_eV": 2.93, "images_height_A": [1.98, 1.85, 1.76, 1.41, 1.2, 1.13, 0.64, 0.32, 0.04], "images_eV": [0.0, 0.67, 1.13, 2.35, 2.1, 2.44, 2.93, 2.69, 2.61], "images_cell_moment_muB": [1.0, 1.0, 1.0, 1.0, 1.0, 1.0, 1.0, 1.0, 1.0], "its_dips_relaxed": [{"minimum_eV": 0.0, "height_A": 1.98, "nearest_neighbours_A": {"W": [2.63, 2.63, 2.77], "Se": [2.97, 2.97]}}]}, {"minimum_eV": 2.61, "height_A": 0.04, "nearest_neighbours_A": {"Se": [2.49, 2.51, 2.7, 2.7, 2.82], "W": [2.55, 2.58, 2.65]}}, {"hop": "climbed", "top_eV": 3.13, "images_height_A": [0.04, -0.23, -0.68, -1.02, -1.05, -1.07, -1.06], "images_eV": [2.61, 2.84, 3.13, 2.81, 2.69, 2.15, 2.07], "images_cell_moment_muB": [1.0, 1.0, 1.0, 1.0, 1.0, 1.0, 1.0]}, {"minimum_eV": 2.07, "height_A": -1.06, "nearest_neighbours_A": {"Se": [2.38, 2.59, 2.65, 2.69], "W": [2.59, 2.6, 3.12, 3.12]}}, {"hop": "not climbed, as it looked far lower than the highest"}, {"minimum_eV": 1.4, "height_A": -2.07, "nearest_neighbours_A": {"Se": [2.32, 2.62, 2.7], "W": [2.69, 2.73, 3.24]}}, {"hop": "climbed", "top_eV": 3.43, "images_height_A": [-2.07, -1.97, -1.78, -1.83, -1.79], "images_eV": [1.4, 1.84, 2.79, 3.43, 3.22], "images_cell_moment_muB": [1.0, 1.0, 1.0, 1.0, 1.0]}, {"minimum_eV": 3.22, "height_A": -1.79, "nearest_neighbours_A": {"Se": [2.42, 2.42, 2.71, 2.74], "W": [2.42, 2.98, 2.99]}}, {"hop": "climbed", "top_eV": 4.03, "images_height_A": [-1.79, -1.96, -1.8, -2.02, -2.68, -3.57, -3.55, -2.51, -1.6], "images_eV": [3.22, 2.22, 3.31, 3.9, 4.03, 3.63, 3.6, 3.51, 2.52], "images_cell_moment_muB": [1.0, 1.0, 1.0, 1.0, 3.0, 5.0, 5.0, 1.0, 1.0], "its_dips_relaxed": [{"minimum_eV": 1.4, "height_A": -2.07, "nearest_neighbours_A": {"Se": [2.32, 2.62, 2.7], "W": [2.69, 2.73, 3.24]}}]}, {"minimum_eV": 2.52, "height_A": -1.6, "nearest_neighbours_A": {"W": [2.37, 3.25, 3.25], "Se": [2.4, 2.4, 2.57]}}], "crosses_this_far_from_the_axis_A": 1.8, "higher_paths_tops_eV": [4.29]}, "structures": {"about": "Cartesian positions in Å, from r²SCAN+rVV10, of the guest and of 24 of the sheet's atoms about its way.", "cell": [[14.846, 8.572, 0.0], [-14.846, 8.572, 0.0], [0.0, 0.0, 17.0]], "empty": ["W 3.27 -1.89 -0.04", "W 1.53 0.88 -0.10", "Se 3.18 0.00 1.62", "Se 3.28 0.02 -1.70", "W -1.53 0.88 -0.10", "Se 0.00 0.00 -1.87", "Se -1.59 2.75 1.62", "Se -1.66 2.83 -1.70", "W 0.00 3.77 -0.04", "Se 1.59 2.75 1.62", "Se 1.66 2.83 -1.70", "W -1.63 -4.74 0.00", "W -3.27 -1.89 -0.04", "Se -1.59 -2.75 1.62", "Se -1.62 -2.85 -1.70", "W 1.63 -4.74 0.00", "W 0.00 -1.77 -0.10", "Se 1.59 -2.75 1.62", "Se 1.62 -2.85 -1.70", "Se -4.90 -2.83 1.66", "Se -4.95 -2.86 -1.66", "W -4.92 0.96 0.00", "Se -3.18 0.00 1.62", "Se -3.28 0.02 -1.70"], "landing_from_above": ["Nb -0.20 -0.12 1.82", "W 3.30 -1.90 -0.04", "W 1.55 0.89 -0.08", "Se 3.19 -0.01 1.64", "Se 3.30 0.00 -1.69", "W -1.60 0.91 -0.16", "Se 0.00 0.00 -1.88", "Se -1.58 2.77 1.61", "Se -1.64 2.91 -1.73", "W 0.01 3.81 -0.04", "Se 1.59 2.77 1.64", "Se 1.65 2.86 -1.69", "W -1.63 -4.73 0.00", "W -3.32 -1.91 -0.06", "Se -1.61 -2.73 1.62", "Se -1.69 -2.88 -1.74", "W 1.64 -4.74 -0.01", "W -0.01 -1.84 -0.16", "Se 1.60 -2.76 1.61", "Se 1.70 -2.88 -1.73", "Se -4.93 -2.85 1.66", "Se -4.99 -2.88 -1.68", "W -4.91 0.95 0.00", "Se -3.17 -0.03 1.63", "Se -3.34 -0.02 -1.74"], "landing_from_below": ["Nb 0.00 -2.44 -1.74", "W 3.31 -1.91 -0.12", "W 1.62 0.92 -0.10", "Se 3.20 -0.04 1.60", "Se 3.35 0.05 -1.72", "W -1.62 0.92 -0.10", "Se 0.00 0.12 -1.92", "Se -1.60 2.74 1.64", "Se -1.68 2.90 -1.70", "W 0.00 3.76 -0.02", "Se 1.60 2.74 1.64", "Se 1.68 2.90 -1.70", "W -1.66 -4.76 -0.16", "W -3.31 -1.91 -0.12", "Se -1.62 -2.79 1.56", "Se -2.26 -3.09 -2.21", "W 1.66 -4.76 -0.16", "W 0.00 -1.27 0.32", "Se 1.62 -2.79 1.56", "Se 2.26 -3.09 -2.21", "Se -4.90 -2.83 1.64", "Se -5.11 -2.86 -1.64", "W -4.95 0.95 0.03", "Se -3.20 -0.04 1.59", "Se -3.35 0.05 -1.72"], "top_of_the_path": ["Nb -2.89 -1.85 -2.82", "W 3.28 -1.88 -0.06", "W 1.45 0.92 -0.15", "Se 3.11 0.02 1.57", "Se 3.27 0.03 -1.71", "W -1.46 0.95 -0.10", "Se -0.05 0.00 -2.00", "Se -1.56 2.77 1.66", "Se -1.67 2.91 -1.66", "W 0.01 3.81 -0.01", "Se 1.58 2.73 1.62", "Se 1.65 2.87 -1.70", "W -1.60 -4.83 -0.13", "W -3.36 -1.76 -0.08", "Se -1.62 -2.77 1.38", "Se -1.16 -3.38 -2.24", "W 1.65 -4.77 -0.04", "W -0.08 -1.93 -0.40", "Se 1.48 -2.72 1.47", "Se 1.79 -2.91 -1.80", "Se -4.89 -2.84 1.62", "Se -5.00 -2.83 -1.73", "W -4.99 1.00 0.10", "Se -3.14 0.05 1.64", "Se -3.34 0.29 -1.64"]}, "notes_on_the_results": {"doubts": ["The top is a crossing of two electronic states, and not a smooth saddle. Other functionals would put that crossing elsewhere, so their single points there are probably too low."]}, "run_times": ["relaxation with r²SCAN+rVV10 in our DFT code (3 atoms): 8 s on 8 vCPUs (AMD EPYC).", "starting structures, relaxed by the learned potential PET-MAD-S 1.6 (80 atoms): 46 s on 4 vCPUs (AMD EPYC).", "r²SCAN+rVV10 relaxations in our DFT code, with searches for lower electronic states, 30 runs (80 to 81 atoms): 137 to 3,273 s each on 16 vCPUs (AMD EPYC, Intel Xeon).", "a search for resting places and paths, by the learned potential PET-MAD-S 1.6 (81 atoms): 2,608 s on 8 vCPUs (AMD EPYC).", "r²SCAN+rVV10 climbing elastic band in our DFT code, with a search for lower electronic states at its top, 7 runs (81 atoms): 956 to 10,349 s each on 16 vCPUs (AMD EPYC, Intel Xeon).", "single points in our DFT code, with searches for lower electronic states, by r²SCAN+rVV10, rev-vdW-DF2, RPBE, 6 runs (1 to 81 atoms): 61 to 2,437 s each on 16 vCPUs (AMD EPYC, Intel Xeon, Intel Xeon 6975P-C).", "HSE06+rVV10 single point in our DFT code, started from r²SCAN+rVV10's, with searches for lower electronic states, 4 runs (80 to 81 atoms): 42 to 61 s each on one H100.", "single points in our DFT code, with searches for lower electronic states, by r²SCAN+rVV10 (80 atoms): 230 s on 16 vCPUs (Intel Xeon).", "HSE06+rVV10 single point in our DFT code, started from r²SCAN+rVV10's, with searches for lower electronic states (1 atoms): 25 s on one H200.", "r²SCAN+rVV10 relaxation of the solid metal in our DFT code (1 atoms): 9 s on 8 vCPUs (AMD EPYC)."]}